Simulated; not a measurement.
{"formula": "ZrAgInSn", "space_group": "Pmmm", "property": "electric field gradients and quadrupole couplings", "method": {"name": "r²SCAN", "program": "dft", "known_error": "In our tests on 74 crystals, 83 quadrupole couplings of various elements lay typically 10% from the measured ones, and within 25% four times in five, though small ones can be far off."}, "notes": ["The gradients are for atoms at rest. Vzz is the tensor's principal value of largest size. A coupling is the size of eQVzz/h, for the isotope's tabulated quadrupole moment Q (Stone, IAEA, INDC(NDS)-0833, 2021).", "Spin–orbit coupling is left out, which can move the gradients at and beside In and Sn. In our tests it moved some heavy elements' by next to nothing, and Bi's in Bi₂Se₃ by over half."], "caution": "Some of these results are doubtful; see the notes after them.", "structure": {"cell": {"a": 4.177, "b": 4.398, "c": 4.568}, "sites": [["Zr", "1a", 0, 0, 0], ["Ag", "1g", 0, 0.5, 0.5], ["In", "1d", 0.5, 0, 0.5], ["Sn", "1f", 0.5, 0.5, 0]], "relaxed_in": "r²SCAN", "starting_structure": "a calculated one from the Alexandria database"}, "values": {"sites": {"Zr": {"Vzz_1e21_V_per_m2": -0.9, "asymmetry": 0.16, "isotope": "91Zr", "quadrupole_coupling_size_MHz": 3.84, "highest_NQR_line_MHz": 1.15}, "Ag": {"Vzz_1e21_V_per_m2": 5.63, "asymmetry": 0.53}, "In": {"Vzz_1e21_V_per_m2": 13.6, "asymmetry": 0.77, "Vzz_axis": "along b", "isotope": "115In", "quadrupole_coupling_size_MHz": 255, "highest_NQR_line_MHz": 40.3}, "Sn": {"Vzz_1e21_V_per_m2": 22.0, "asymmetry": 0.28}}}, "ground_state": {"method": "r²SCAN", "program": "dft", "energy_above_hull_meV_per_atom": 52, "magnetic_order": "none"}, "notes_on_the_results": {"notes": ["By Löwdin's projections, In's p orbital along the axis of Vzz holds 0.65 electrons, and the two across it 0.83 each on average. These counts move charge from anions to cations, so they compare only between sites with like neighbours, and to about 0.03 electron. In our tests an imbalance of under 0.2 electron followed the gradient poorly.", "At Zr, Ag and Sn, a coarser mesh of k-points may change the gradient by up to a quarter, or by 0.04 × 10²¹ V/m² where it is small."]}, "run_times": {"this_property": ["r²SCAN single point with electric field gradients, 2 runs (4 atoms): 14 s (4,732 k-points) and 31 s (11,628 k-points) on 16 vCPUs (AMD EPYC).", "r²SCAN single point (4 atoms, 2,420 k-points): 34 s on 4 vCPUs (AMD EPYC).", "Together these used 14 vCPU-minutes."]}}